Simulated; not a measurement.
{"material": "amorphous Ge₂₈Sn₈Te₆₄", "family": "selector and phase-change alloys", "design": {"base": "Te", "second": "Sn", "second_percent": 8, "third": "Ge", "third_percent": 28, "fourth": null, "fourth_percent": 0}, "nominal_atomic_percent": {"Ge": 28.0, "Sn": 8.0, "Te": 64.0}, "method": "One cell of this glass, which learned potentials quenched from the melt and DFT then relaxed. One cell's values scatter about the glass's. The melts were cooled under a load, which was chosen to bring six trial glasses near their measured densities. So fast a quench leaves more disorder than a real glass has, and the composition may really crystallise or unmix. VASP then calculated the cells in r²SCAN+rVV10 at one k-point, without spin. A cell counts as relaxed if no force is over 0.15 eV/Å. A learned potential proposes how the ions follow a strain or a field, and directions in which it slides are pinned. That can leave one cell's modulus a fifth too high. The moduli are Voigt's averages, an upper bound. Neighbours are counted within 0.4 Å of the sum of their covalent radii but not across four-membered rings, and their means are over the atoms. The mean bond length averages each kind of bond's median. The formation energy is from the elements' crystals and molecules, whose runs had their own cutoff and k-meshes, with no correction. The electrons' responses are plain r²SCAN's. The spectrum is of independent electrons on a finer mesh, with the empty bands raised by HSE06's shift. Tauc's line is fitted where α is 100,000 to 400,000 per cm. The index is at 1550 nm, from that spectrum alone. The index leaves out the defects' absorption, below the Tauc gap or under 0.25 eV in r²SCAN. A nearly gapless cell's index can be a fifth from the others'.", "check_against_measurements": {"summary": "Against measurements on chalcogenide films and glasses, this method's mean error, and its root-mean-square error in a change, were: density 3% low and 4% (32 cases, and 1 with no value); Young's modulus 14% low and 20% (32 cases); index 7% high and 11% (18 cases); dielectric constant κ 4% high and 24% (8 cases, and 2 with no value); Tauc gap 22% low and 29% (27 cases). Over amorphous materials of all sorts, they were 1% high and 2% for 50 bond lengths, and 1% high and 13% for 53 coordination numbers. Between like materials the Tauc gap did no better than predicting no change. There were too few cases to judge dielectric constant κ. No formation energy or thermal conductivity was compared.", "properties": {"density": {"bar": "met", "least_change_taken_as_resolved": "10%"}, "Young's modulus": {"bar": "missed, with an error in a change of 20%, against a bar of 13% and 44% for predicting no change", "least_change_taken_as_resolved": "22%"}, "refractive index": {"bar": "missed, with an error in a change of 11%, against a bar of 3.5% and 22% for predicting no change", "least_change_taken_as_resolved": "13%"}, "mean bond length": {"bar": "missed, with an error in a change of 2.7% among films, against a bar of 2% and 22% for predicting no change", "least_change_taken_as_resolved": "4%"}, "mean coordination number": {"bar": "missed, with an error in a change of 13% (15% among films), against a bar of 10% and 69% for predicting no change", "least_change_taken_as_resolved": "17%"}}, "failed": {"Tauc gap, between like materials": "an error in a change of 29%, against a bar of 9% and 24% for predicting no change"}}, "atoms_in_the_cell": {"Ge": 28, "Sn": 8, "Te": 64}, "density_g_per_cm3": 5.586, "youngs_modulus_gpa": 23.76, "mean_coordination": 2.82, "mean_bond_length_angstrom": 2.742, "formation_energy_ev_per_atom": 0.022, "refractive_index": 4.823, "tauc_gap_ev": 0.298, "bulk_modulus_gpa": 20.578, "shear_modulus_gpa": 9.086, "hse06_gap_between_levels_at_gamma_ev": 0.258, "failures": ["It gave no response to a field. Its gap in r²SCAN is under 0.25 eV, which is too narrow for a finite field."], "structure_from_the_learned_potential": {"cubic_cell_side_angstrom": 14.799, "positions_angstrom": {"Ge": [[2.638, 9.145, 13.141], [14.205, 5.955, 0.858], [14.196, 13.407, 10.775], [8.142, 7.7, 3.421], [5.689, 8.248, 11.123], [3.21, 12.833, 2.891], [8.217, 3.009, 14.19], [0.769, 6.436, 13.644], [3.119, 13.513, 10.849], [11.201, 5.707, 2.178], [14.065, 6.276, 4.607], [14.156, 13.775, 4.645], [1.191, 10.243, 4.725], [12.998, 0.708, 11.28], [9.749, 4.69, 7.877], [13.021, 4.489, 11.122], [12.992, 14.746, 0.535], [6.414, 10.776, 1.016], [0.774, 3.926, 7.323], [12.81, 11.126, 6.751], [5.608, 10.037, 4.54], [4.859, 2.347, 1.93], [11.855, 9.263, 2.025], [8.925, 7.406, 14.076], [5.142, 1.466, 13.318], [12.67, 7.242, 7.901], [10.126, 13.396, 1.366], [11.664, 14.393, 4.696]], "Sn": [[3.096, 6.146, 9.169], [1.85, 0.616, 14.231], [7.056, 7.704, 7.637], [3.134, 6.024, 2.357], [10.095, 12.736, 10.753], [4.398, 3.297, 5.641], [8.613, 2.84, 4.006], [1.032, 2.484, 3.557]], "Te": [[11.313, 7.473, 4.098], [11.93, 7.171, 0.092], [3.785, 11.282, 14.364], [7.834, 13.409, 0.125], [7.962, 9.596, 5.601], [6.363, 8.319, 13.663], [2.124, 10.526, 2.169], [3.74, 9.935, 6.357], [4.49, 7.042, 6.619], [1.111, 12.765, 12.668], [7.392, 0.918, 2.198], [13.365, 11.164, 4.177], [1.87, 4.989, 4.99], [10.559, 0.34, 12.052], [2.132, 3.491, 0.93], [14.687, 1.669, 6.168], [8.031, 4.991, 5.964], [0.643, 13.658, 8.509], [13.922, 1.723, 13.514], [9.729, 2.453, 9.239], [9.315, 6.899, 9.206], [13.203, 3.933, 2.239], [5.988, 12.908, 8.982], [5.692, 5.766, 10.407], [3.357, 6.746, 13.972], [5.265, 14.293, 6.747], [5.644, 4.669, 3.462], [2.415, 12.568, 5.459], [4.487, 14.615, 0.493], [9.784, 12.757, 3.871], [9.079, 9.51, 1.601], [12.536, 11.411, 10.568], [8.504, 11.197, 12.518], [0.306, 7.73, 2.526], [5.461, 8.395, 2.528], [12.142, 12.308, 0.068], [3.135, 1.445, 11.642], [7.119, 9.776, 9.611], [3.309, 9.29, 10.638], [11.06, 9.299, 7.557], [12.372, 6.946, 10.513], [5.898, 12.321, 3.361], [6.968, 2.137, 9.518], [5.204, 12.426, 12.221], [10.848, 1.108, 1.385], [11.412, 3.836, 13.125], [13.128, 2.497, 9.353], [11.8, 13.534, 7.272], [8.961, 5.002, 12.35], [12.15, 4.893, 6.846], [6.831, 1.832, 6.504], [0.338, 10.858, 8.033], [3.525, 1.076, 4.172], [3.271, 3.212, 8.276], [0.152, 7.806, 6.852], [0.745, 4.614, 11.772], [0.037, 8.919, 13.163], [11.204, 2.196, 5.086], [8.85, 13.024, 8.247], [0.284, 14.517, 2.146], [5.627, 3.848, 14.255], [8.783, 4.902, 1.822], [10.348, 9.146, 12.507], [7.404, 0.98, 12.173]]}}, "structure_relaxed_by_dft": {"cubic_cell_side_angstrom": 14.909, "positions_angstrom": {"Ge": [[2.555, 9.163, 13.16], [14.729, 5.424, 1.013], [14.256, 13.482, 10.779], [8.294, 7.802, 3.57], [5.75, 8.258, 11.204], [3.287, 12.866, 2.855], [8.357, 3.215, 14.47], [0.548, 6.497, 13.729], [3.228, 13.691, 10.97], [11.265, 5.84, 2.21], [14.315, 6.228, 4.685], [14.213, 13.865, 4.526], [1.206, 10.384, 4.815], [13.052, 0.68, 11.294], [9.758, 4.932, 8.069], [13.093, 4.474, 11.149], [13.1, 14.85, 0.448], [6.415, 10.763, 1.032], [0.771, 3.866, 7.344], [12.925, 11.148, 6.714], [5.703, 10.146, 4.606], [5.312, 2.266, 2.141], [11.777, 9.373, 1.922], [9.127, 7.524, 14.315], [5.215, 1.703, 13.467], [12.717, 7.289, 7.868], [10.193, 13.373, 1.218], [11.715, 14.503, 4.615]], "Sn": [[3.079, 6.297, 9.22], [1.865, 0.473, 14.144], [7.133, 7.661, 7.59], [3.138, 6.121, 2.376], [10.12, 12.762, 10.779], [4.624, 3.016, 5.872], [8.522, 3.012, 4.067], [1.02, 2.51, 3.642]], "Te": [[11.399, 7.692, 4.076], [11.999, 7.225, 0.124], [3.63, 11.263, 14.485], [7.904, 13.141, 14.896], [8.041, 9.727, 5.724], [6.416, 8.378, 13.696], [2.358, 10.411, 2.312], [3.864, 10.132, 6.488], [4.447, 7.281, 6.627], [1.057, 12.839, 12.662], [7.636, 0.924, 2.297], [13.509, 11.2, 4.102], [1.88, 5.023, 5.054], [10.606, 0.266, 12.077], [1.946, 3.782, 0.895], [0.027, 1.553, 6.205], [7.955, 5.191, 6.203], [0.693, 13.683, 8.573], [14.051, 1.689, 13.514], [9.77, 2.555, 9.229], [9.309, 7.181, 9.434], [13.067, 3.883, 2.556], [6.043, 13.26, 9.262], [5.652, 5.78, 10.433], [3.166, 6.748, 14.061], [5.345, 14.225, 6.801], [5.597, 4.647, 3.76], [2.391, 12.76, 5.395], [4.592, 0.056, 0.474], [9.913, 12.782, 3.755], [8.994, 9.679, 1.701], [12.599, 11.493, 10.447], [8.351, 11.09, 12.405], [0.333, 7.6, 2.467], [5.553, 8.352, 2.713], [12.329, 12.403, 14.871], [3.261, 1.541, 11.709], [7.192, 9.824, 9.702], [3.381, 9.389, 10.695], [11.135, 9.398, 7.7], [12.355, 6.901, 10.48], [5.978, 12.416, 3.349], [7.098, 2.017, 9.598], [5.178, 12.631, 12.531], [10.888, 1.005, 1.25], [11.477, 3.86, 13.172], [13.361, 2.496, 9.389], [11.86, 13.581, 7.193], [9.055, 5.192, 12.574], [12.092, 4.988, 6.789], [7.019, 1.605, 6.597], [0.371, 10.933, 8.017], [3.58, 1.028, 4.118], [3.318, 3.289, 8.375], [0.096, 7.912, 6.866], [0.697, 4.685, 11.835], [14.844, 9.007, 13.141], [11.204, 2.181, 4.96], [8.874, 13.156, 8.286], [0.266, 14.633, 2.069], [5.717, 4.0, 14.671], [8.768, 5.142, 1.909], [10.444, 9.307, 12.698], [7.52, 1.229, 12.422]]}}, "run_times": ["melt and quench on a learned NEP in LAMMPS, and an anneal on PET-MAD-S 1.6, 6 runs (100 atoms): 1,506 to 5,139 s each on 4 vCPUs (AMD EPYC, Intel Xeon).", "r²SCAN+rVV10 relaxation in VASP, 6 runs (100 atoms): 924 to 3,066 s each on 16 vCPUs (AMD EPYC).", "a step, with no result, 4 runs: 70 to 9,866 s each on 16 vCPUs (AMD EPYC, Intel Xeon).", "r²SCAN+rVV10 elastic constants in VASP, 6 runs (100 atoms): 1,114 to 1,820 s each on 16 vCPUs (AMD EPYC, Intel Xeon).", "HSE06 levels in VASP, 4 runs (100 atoms): 190 to 292 s each on 16 vCPUs (AMD EPYC, Intel Xeon).", "r²SCAN optical spectrum in VASP, 4 runs (100 atoms): 439 to 1,139 s each on 16 vCPUs (AMD EPYC, Intel Xeon)."]}